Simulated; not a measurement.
{"formula": "Zn3N2", "space_group": "Ia-3", "property": "vacancy", "of": {"defect": "Zn vacancy", "charge": 0}, "method": {"name": "r²SCAN supercell, relaxed in a fixed cell", "program": "our DFT code", "known_error": "In 25 pure metals the vacancy's energy was 0.3 eV from the measured one on average and up to 1.1 eV off, and five vacancies other than O's in compounds with a gap were 0.2 to 1.1 eV too low; no alloy or metallic compound was checked, and of magnetic compounds only two oxides, whose O vacancies were 0.3 and 0.9 eV too high."}, "notes": ["It is in a supercell of 80 atoms that repeats every 9.7 Å.", "In the compound the chemical potential of Zn is at most its element's, and wherever it is lower, the vacancy costs less by as much.", "This functional tends to spread holes that may really be localised, with a distortion and a deep level, and no starting structure was made to localise a single one.", "Only the neutral defect was calculated, though in a crystal with a gap a charged one may cost less."], "caution": "Some of these results are doubtful; see the notes after them.", "structure": {"cell": {"a": 9.716}, "sites": [["Zn", "48e", 0.0997, 0.1484, 0.6234], ["N", "8a", 0, 0, 0], ["N", "24d", 0.2706, 0, 0.25]], "relaxed_in": "r²SCAN", "starting_structure": "a calculated one from the Materials Project"}, "values": {"formation_energy_with_its_atom_put_in_its_element_eV": 2.27, "the_same_with_no_atom_moved_eV": 3.77, "element_as": "hcp Zn (space group P6_3/mmc)", "change_of_net_moment_muB": 0.0}, "ground_state": {"method": "r²SCAN", "program": "our DFT code", "energy_above_hull_meV_per_atom": 0, "magnetic_order": "none"}, "notes_on_the_results": {"notes": ["Relaxing moves the nearest atoms: 4 N by 0.15 Å outwards on average. The only distance that shortens by 0.4 Å or more, to under 3.6 Å, is Zn–Zn, from 3.79 to 3.34 Å.", "The crystal's gap in r²SCAN is 0.12 eV, and the vacancy leaves 2.0 holes in the valence band or near it. Electrons or holes crowd the band of so small a cell, and an estimate of that, 0.16 eV, has been taken off the energy. Even so, the vacancy's energy can lie 0.5 eV from a lone one's.", "A learned potential (PET-OMat) gave DFT its first guess, and found no other low minimum by pushing the atoms around this vacancy. From the undistorted crystal, DFT reached the same energy. Four further starting structures for DFT had a new bond between two of the vacancy's anions. Those gave no clearly lower form. Also relaxed: the same site from a starting structure with bonded anions, 1.86 eV higher (its largest move is N's 1.63 Å, its shortest new contact is N–N at 1.60 Å and its highest filled level lies about 0.1 eV above the valence band); the same site from a starting structure with bonded anions, 2.41 eV higher (its largest move is N's 1.42 Å and its shortest new contact is N–N at 1.59 Å).", "The remaining notes are on the crystal's structure and ground state.", "Only estimates put some other structures of this formula higher, so one may still be lower. They rest partly on a stored DFT result in ABINIT's r²SCAN, shifted by a fit to the scale of our DFT code's r²SCAN, and partly on a structure that a learned potential relaxed, and DFT didn't.", "In r²SCAN, a gap as narrow as this crystal's is often half the real one, or less."]}, "run_times": {"this_property": ["The learned potential PET-OMat, relaxations of a supercell with a vacancy (79 atoms, 1 defect position): 43 s on 16 vCPUs (Intel Xeon).", "Our DFT code, r²SCAN relaxation in a fixed cell, 7 runs (3×3×3 k-mesh): from 96 s (79 atoms, 4 steps) to 3.5 min (79 atoms, 10 steps) on 16 vCPUs (AMD EPYC), summing to 17 min.", "Our DFT code, r²SCAN single point, 15 runs: from 10 s (40 atoms, 108 k-points) to 2.5 min (79 atoms, 3×3×3 k-mesh, spin-polarised) on 16 vCPUs (AMD EPYC), summing to 31 min.", "Our DFT code, r²SCAN single point (40 atoms, 54 k-points): 18 s on 4 vCPUs (AMD EPYC).", "Together these used 13 vCPU-hours.", "Its runs, timed or not, include those on the perfect crystal, but not any shared ones behind its element's energy."]}}